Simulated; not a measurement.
{"formula": "Ca2RhB", "space_group": "R3m", "property": "orbital make-up of the electronic states", "method": {"name": "r²SCAN+rVV10, with Löwdin's projections of the states", "program": "our DFT code", "known_error": "In our tests on 61 crystals, our DFT code and VASP agreed within 0.05 eV on a centre and 1 point on a share nine times in ten, but another choice of orbitals often changes a share by 10 to 60% of itself, and typically moves a centre by 0.1 eV, or by 0.3 for an early metal's d and 0.7 for a metal's p."}, "notes": ["Our DFT code projects the states on free atoms' orbitals, made orthogonal by Löwdin's method, and our own script averages over energy, so counts and shares are approximate.", "A shell's centre is the mean energy of the middle 80% of its filled states, over all its element's atoms, and its marks are the means around their 10% and 90% points. Its count includes its share of the bonds, so a formally empty shell has one too.", "Energies are from the Fermi level, and states are counted down to −12 eV, or −17 for B 2p. A shell may have gaps between its marks, so its centre is a mean and needn't be a level. Weight in a distant band can pull a mark far out, and the centre too.", "Densities of states are of both spins, and are converged to about 5%, except beside narrow peaks and in dips. Those at the Fermi level are averaged over about 0.1 eV, so beside a steep edge they take in its tail.", "The rest of the states lies in shells that aren't named, such as most elements' outer s, or in no orbital, as between the atoms. Most metals' empty p shells aren't projected on, so their neighbours' counts and shares take in part of that weight.", "The empty d shell of Ca is projected on for the shares, and not for the counts.", "The d shell of Ca is wide enough to take in part of the neighbours' states, so its weight at the Fermi level can be too high."], "structure": {"cell": {"a": 3.674, "c": 22.962}, "sites": [["Ca", "3a", 0, 0, 0], ["Ca", "3a", 0, 0, 0.1805], ["Rh", "3a", 0, 0, 0.4234], ["B", "3a", 0, 0, 0.757]], "relaxed_in": "r²SCAN+rVV10", "starting_structure": "a calculated one from the Alexandria database"}, "values": {"filled_shells": {"Rh 4d": {"electrons_per_atom": 8.4, "centre_eV": -3.33, "lower_mark_eV": -5.2, "upper_mark_eV": -1.9}, "B 2p": {"electrons_per_atom": 2.6, "centre_eV": -3.46, "lower_mark_eV": -4.9, "upper_mark_eV": -0.7}}, "states_at_the_fermi_level_per_eV_per_atom": 0.54, "mean_states_per_eV_per_atom_in_ranges_from_the_fermi_level": {"−1.5 to 0 eV": 0.45, "−0.3 to 0 eV": 0.55, "0 to 0.3 eV": 0.57, "0 to 1.5 eV": 0.75}, "shares_at_the_fermi_level_percent": {"Ca 3d": 40, "B 2p": 17, "Rh 4d": 16, "the rest": 27}, "states_at_the_fermi_level_per_eV_per_atom_of_its_element": {"Ca 3d": 0.43, "Rh 4d": 0.34, "B 2p": 0.37}}, "ground_state": {"method": "r²SCAN+rVV10", "program": "our DFT code", "energy_above_hull_meV_per_atom": 69, "magnetic_order": "none"}, "notes_on_the_results": {"notes": ["Within 1.5 eV of the Fermi level the density of states, per eV and atom and averaged over about 0.1 eV, is highest (1.04) at the upper end of that range. Within 1.5 eV of the Fermi level it is lowest (0.23) at −0.90 eV."]}, "run_times": {"this_property": ["Our DFT code, r²SCAN+rVV10 single point with density of states, 2 runs (4 atoms, 11×11×11 k-mesh, 21×21×21 k-mesh for the density of states): 27 to 37 s each on 16 vCPUs (Intel Xeon).", "Of these, the runs added for the analysis of the shells (methods run: r²SCAN+rVV10) used 7.2 vCPU-minutes.", "Of these, the runs added for the analysis of the Fermi level (methods run: r²SCAN+rVV10) used 9.9 vCPU-minutes.", "A calculation may also rest on runs that weren't added for it."]}}